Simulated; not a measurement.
{"formula": "Cu2HfTe2Se", "space_group": "C2/m", "property": "orbital make-up of the electronic states", "method": {"name": "r²SCAN, with Löwdin's projections of the states", "program": "our DFT code", "known_error": "In our tests on 61 crystals, our DFT code and VASP agreed within 0.05 eV on a centre and 1 point on a share nine times in ten, but another choice of orbitals often changes a share by 10 to 60% of itself, and typically moves a centre by 0.1 eV, or by 0.3 for an early metal's d and 0.7 for a metal's p."}, "notes": ["Our DFT code projects the states on free atoms' orbitals, made orthogonal by Löwdin's method, and our own script averages over energy, so counts and shares are approximate.", "A shell's centre is the mean energy of the middle 80% of its filled states, over all its element's atoms, and its marks are the means around their 10% and 90% points. Its count includes its share of the bonds, so a formally empty shell has one too.", "Energies are from the valence-band top, and states are counted down to −12 eV, or −17 for Hf 5d, Te 5s, Te 5p and Se 4p. A shell may have gaps between its marks, so its centre is a mean and needn't be a level. Weight in a distant band can pull a mark far out, and the centre too.", "The shares of the highest filled and the lowest empty state are means over any states that are degenerate with them. Those within 0.3 eV can differ, since a flatter band nearby can outweigh that state.", "The rest of the states lies in shells that aren't named, such as most elements' outer s, or in no orbital, as between the atoms. Most metals' empty p shells aren't projected on, so their neighbours' counts and shares take in part of that weight.", "These states are calculated without spin–orbit coupling, which would split Hf 5d, Se 4p and Te 5p, and could mix or swap the make-up of the band edges.", "The remaining notes are on the crystal's structure and ground state.", "The ground state's two gaps alone don't show whether spin–orbit coupling has inverted the bands.", "r²SCAN puts Cu's and Ag's filled d levels too high, so such a compound's gap is typically 0.6 to 1.1 eV too narrow, and can close."], "structure": {"cell": {"a": 19.804, "b": 3.991, "c": 7.117, "beta": 97.13}, "sites": [["Cu", "4i", 0.0476, 0, 0.1499], ["Cu", "4i", 0.2877, 0, 0.5531], ["Hf", "4i", 0.3452, 0, 0.941], ["Te", "4i", 0.086, 0, 0.8214], ["Te", "4i", 0.4169, 0, 0.6324], ["Se", "4i", 0.2466, 0, 0.2162]], "relaxed_in": "r²SCAN", "starting_structure": "a calculated one from the Open Quantum Materials Database"}, "values": {"filled_shells": {"Cu 3d": {"electrons_per_atom": 9.8, "centre_eV": -2.85, "lower_mark_eV": -4.1, "upper_mark_eV": -1.7}, "Hf 5d": {"electrons_per_atom": 2.9, "centre_eV": -3.3, "lower_mark_eV": null, "upper_mark_eV": -1.0}, "Te 5s": {"electrons_per_atom": 1.8, "centre_eV": -11.46, "lower_mark_eV": -12.1, "upper_mark_eV": -7.1}, "Te 5p": {"electrons_per_atom": 4.5, "centre_eV": -3.06, "lower_mark_eV": -5.2, "upper_mark_eV": -1.0}, "Se 4p": {"electrons_per_atom": 4.7, "centre_eV": -4.18, "lower_mark_eV": -6.1, "upper_mark_eV": -1.6}}, "shares_within_0.3_eV_of_the_valence_band_top_percent": {"Te 5p": 49, "Cu 3d": 22, "Hf 5d": 18, "Se 4p": 7, "Te 5s": 1, "the rest": 3}, "shares_within_0.3_eV_of_the_conduction_band_bottom_percent": {"Hf 5d": 72, "Te 5p": 8, "Cu 3d": 5, "Se 4p": 4, "Te 5s": 1, "the rest": 10}, "shares_of_the_highest_filled_state_percent": {"Te 5p": 46, "Hf 5d": 24, "Cu 3d": 16, "Se 4p": 12, "the rest": 2}, "shares_of_the_lowest_empty_state_percent": {"Hf 5d": 74, "Te 5p": 8, "Se 4p": 4, "Cu 3d": 3, "Te 5s": 1, "the rest": 10}}, "ground_state": {"method": "r²SCAN", "program": "our DFT code", "energy_above_hull_meV_per_atom": 66, "magnetic_order": "none"}, "notes_on_the_results": {"notes": ["Part of Hf 5d lies far down, among the s bands, which pull its lower mark down to −9.0 eV, so that isn't given as a value."]}, "run_times": {"this_property": ["Our DFT code, r²SCAN single point with density of states (12 atoms, 256 k-points, 1,568-point k-mesh for the density of states): 2.1 min on 16 vCPUs (Intel Xeon)."]}}